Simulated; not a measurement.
{"formula": "Nb3Te2", "space_group": "P2_1/m", "property": "band gap", "method": {"name": "HSE06, without phonons or spin–orbit coupling", "program": "dft", "known_error": "In our tests HSE06 closed several narrow gaps, of up to 0.3 eV, and an optical one of 0.75 eV. A zero can also be false where the real crystal has a lower symmetry."}, "notes": ["The calculation keeps the crystal's symmetry, so it could miss a gap that needs orbitals or charges to order, or atoms to pair."], "caution": "The crystal's structure or ground state is in some doubt; see the notes after the results.", "values": {"band_gap_eV": 0.0, "band_gap_with_spin_orbit_eV": null}, "structure": {"cell": {"a": 7.178, "b": 3.621, "c": 8.726, "beta": 95.02}, "sites": [["Nb", "2e", 0.0149, 0.25, 0.3756], ["Nb", "2e", 0.0194, 0.25, 0.8761], ["Nb", "2e", 0.6742, 0.25, 0.0997], ["Te", "2e", 0.293, 0.25, 0.6328], ["Te", "2e", 0.2945, 0.25, 0.1565]], "relaxed_in": "r²SCAN", "starting_structure": "a calculated one from the Open Quantum Materials Database"}, "ground_state": {"method": "r²SCAN", "program": "dft", "energy_above_hull_meV_per_atom": 80, "band_gap_eV": 0.0, "band_gap_with_spin_orbit_eV": 0.0, "magnetic_order": "none"}, "notes_on_the_results": {"notes": ["HSE06 with spin–orbit coupling wasn't run, since so plain a metal would have no gap with it either.", "The remaining notes are on the crystal's structure and ground state.", "Another structure of this formula, one from OQMD in space group I4/mmm, lies 77 meV per atom below the crystal."]}, "run_times": {"this_property": ["HSE06 single point with band energies (10 atoms, 72 k-points, bands at 14 k-points): 45 s on 16 vCPUs (AMD EPYC).", "HSE06 single point (10 atoms, 72 k-points): 27 s on 16 vCPUs (AMD EPYC).", "Together these used 19 vCPU-minutes."]}}